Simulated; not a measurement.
{"formula": "La3PtCu", "space_group": "P-1", "property": "relaxed structure and formation energy", "method": {"name": "r²SCAN", "program": "our DFT code", "known_error": "On alloys and other crystals with few anions or none in our tests, it missed measured formation enthalpies by 0.05 eV per atom and volumes by 1.5% on average. Its competing phases and elements may have used any of our builds. Put on one zero, their energies agreed within 0.13 meV per atom in nine of ten, but about one magnetic run in fifty ended in another state."}, "notes": ["A learned potential took the relaxation's first steps, and DFT finished it. No distortion of lower symmetry was looked for, except any that an order of spins or orbitals brings, so the crystal may be unstable against one.", "The values with spin–orbit coupling rest on a further run, with no atom moved and the spins started along c. All the others leave it out. In our tests on six compounds, our DFT code and VASP differed by 0.01 eV per atom on average in the coupling's effect on the formation energy.", "The hull is built from a list of measured and predicted phases of these elements, in the same method. Most of those were relaxed by a learned potential and then loosely by DFT, which in a few left the potential's cell as it was.", "In our tests the cohesive energies of 22 transition metals missed by 0.4 eV per atom on average, and a compound carries its elements' errors in proportion.", "The states at the Fermi level are averaged over about 0.1 eV.", "A label such as La1 counts that element's sites, in the structure's order.", "The formation energy is relative to double hcp La, fcc Pt and fcc Cu.", "Our list of phases has no other structure of this formula, so none was compared."], "caution": "Some of these results are doubtful; see the notes after them.", "structure": {"cell": {"a": 6.244, "b": 7.042, "c": 7.513, "alpha": 79.68, "beta": 88.24, "gamma": 63.67}, "sites": [["La", "2i", 0.0578, 0.1876, 0.1521], ["La", "2i", 0.2514, 0.1752, 0.6503], ["La", "2i", 0.4264, 0.5022, 0.253], ["Pt", "2i", 0.2472, 0.8375, 0.4707], ["Cu", "2i", 0.4635, 0.8406, 0.9849]], "relaxed_in": "r²SCAN", "before_relaxation": {"source": "a calculated one from the Alexandria database", "space_group": "P-1", "cell": {"a": 6.205, "b": 7.052, "c": 7.495, "alpha": 80.7, "beta": 89.2, "gamma": 64.29}, "sites": [["La", "2i", 0.0508, 0.1831, 0.1584], ["La", "2i", 0.2569, 0.1794, 0.6496], ["La", "2i", 0.4112, 0.5013, 0.2517], ["Pt", "2i", 0.2437, 0.8314, 0.4759], ["Cu", "2i", 0.4653, 0.8378, 0.9865]]}}, "values": {"formation_energy_eV_per_atom": -0.542, "energy_above_hull_meV_per_atom": 81, "cohesive_energy_eV_per_atom": 4.82, "band_gap_eV": 0.0, "states_at_fermi_level_per_eV_per_atom": 0.75, "unenhanced_sommerfeld_coefficient_mJ_per_K2_per_mol_of_atoms": 1.76, "density_g_per_cm3": 7.71, "volume_Å3_per_atom": 29.08, "magnetic_order": "ferromagnetic", "kind_of_order_is_decided_in_this_method": false, "net_moment_μB_per_formula_unit": 0.26, "formation_energy_with_spin_orbit_eV_per_atom": -0.532, "band_gap_with_spin_orbit_eV": 0.0, "states_at_fermi_level_with_spin_orbit_per_eV_per_atom": 0.75, "dimensions_of_bonding": 3, "is_polar": false, "nearest_neighbours_Å": {"Cu–Cu": 2.53, "La–Pt": 2.89}, "neighbours": {"La1": "2 Pt at 2.95 and 3.39 Å, 3 Cu (2 at 3.06 and 1 at 3.54 Å) and 8 La at 3.70 to 4.08 Å", "La2": "3 Pt (1 at 2.95, 1 at 3.20 and 1 at 3.31 Å), 2 Cu at 2.99 and 3.27 Å and 7 La at 3.80 to 3.95 Å", "La3": "2 Pt at 2.89 and 2.90 Å, 2 Cu at 2.92 and 3.08 Å and 8 La at 3.70 to 4.00 Å", "Pt": "7 La at 2.89 to 3.39 Å and 1 Pt at 2.99 Å", "Cu": "1 Cu at 2.53 Å and 7 La at 2.92 to 3.54 Å"}, "shortest_distances_of_other_pairs_Å": {"Pt–Cu": 3.85}, "lowest_mixture_of_other_formulas": [{"formula": "La7Pt3", "space_group": "P6_3mc", "share_of_atoms": 0.667, "formation_energy_eV_per_atom": -0.844, "structure_is_from": "the Materials Project"}, {"formula": "LaCu2", "space_group": "P6/mmm", "share_of_atoms": 0.2, "formation_energy_eV_per_atom": -0.195, "structure_is_from": "the Materials Project"}, {"formula": "LaCu", "space_group": "Pnma", "share_of_atoms": 0.133, "formation_energy_eV_per_atom": -0.162, "structure_is_from": "the Materials Project"}], "energy_above_that_mixture_meV_per_atom": 81}, "notes_on_the_results": {"notes": ["The magnetic order is undecided, since the lowest states are too close to rank with confidence. DFT often gives a metal weak moments that the real one lacks, so this one's may not be real."]}, "run_times": {"relaxation_and_ground_state": ["The learned potential PET-MAD, first guess at the structure, which DFT may not use (10 atoms): 20 s on 4 vCPUs (Intel Xeon).", "Our DFT code, r²SCAN single point (10 atoms, 48 k-points, spin-polarised): 2.1 min on 4 vCPUs (Intel Xeon).", "Our DFT code, r²SCAN single point, 11 runs (10 atoms): from 12 s (120 k-points, light settings) to 3.1 min (336 k-points, spin-polarised) on 16 vCPUs (Intel Xeon), summing to 15 min.", "Our DFT code, r²SCAN relaxation (10 atoms, 160 k-points, spin-polarised, 7 steps): 4.1 min on 16 vCPUs (Intel Xeon).", "Our DFT code, r²SCAN single point with band energies (10 atoms, 336 k-points, bands at 388 k-points, spin-polarised): 6.0 min on 16 vCPUs (Intel Xeon).", "Our DFT code, r²SCAN single point with density of states (10 atoms, 64 k-points, 512-point k-mesh for the density of states, spin-polarised): 1.7 min on 16 vCPUs (Intel Xeon).", "Our DFT code, r²SCAN+SOC single point with density of states (10 atoms, 64 k-points, 512-point k-mesh for the density of states): 5.2 min on 16 vCPUs (Intel Xeon).", "Together these used 8.6 vCPU-hours."]}}